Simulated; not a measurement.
{"series": "Exchange of hydroxide, oxide or water for C₂H₄O₃, to give M(IV) with 1 × glycolate, at a net charge of −1", "what_changes": "the element M", "about": "These values are gathered from the members' own records, and the series may have further members that aren't given here. A pair of members is compared in the methods that have both. The methods disagree on it if two put it in opposite orders, each by more than any stated margin, and it's otherwise too close to tell if one is within that margin. Signs are counted likewise. A percentage is null where the mean size is within the margin. Agreement between methods doesn't show that they're right.", "quantities": [{"quantity": "log₁₀ K of exchange, with 12 outer waters", "methods_and_checks": ["Single points in def2-TZVPD and SMD water, with any CCSD(T) in a local approximation (DLPNO) and near its basis limit, on B3LYP-D4's structures and vibrations of the lowest forms that a learned potential proposed, at 25 °C. Any CCSD(T) has ωB97M-V's outer waters. All methods share their arrangements, which scatter by about 6 kJ/mol a solute, so small differences between members may be chance. We found too few measured constants of this sort to check it. As a rough guide, this is the check of our binding constants. Against 553 binding constants that were measured, or follow from measured constants, ωB97M-V's values with 12 outer waters were 2.5 powers of ten off on average (50% of their mean size), with a mean error of +1.8."], "members": [{"member": "Si", "note": "[SiO(OH)₃]⁻ + C₂H₄O₃ ⇌ [Si(C₂H₂O₃)(OH)₃]⁻ + H₂O.", "ωB97M-V": 4.7, "PBE0-D3(BJ)": 2.8, "r²SCAN-D4": 2.8, "CCSD(T)": 4.7}, {"member": "Ge", "note": "[Ge(OH)₅]⁻ + C₂H₄O₃ ⇌ [Ge(C₂H₂O₃)(OH)₃]⁻ + 2 H₂O.", "ωB97M-V": 10.4, "PBE0-D3(BJ)": 10.8, "r²SCAN-D4": 9.5, "CCSD(T)": 11.1}], "agreement": {"margin": 0.5, "all methods": {"on_each_member's_sign": {"agree": 2, "disagree": 0}, "on_each_pair's_order": {"agree": 1, "disagree": 0}}, "PBE0-D3(BJ) against ωB97M-V": {"on_each_member's_sign": {"agree": 2, "disagree": 0}, "on_each_pair's_order": {"agree": 1, "disagree": 0}, "mean_difference": -0.75, "mean_absolute_difference_as_percent_of_the_mean_size": 15.2, "mean_absolute_difference_in_changes_between_members_as_percent_of_their_mean_size": 40.4}, "r²SCAN-D4 against ωB97M-V": {"on_each_member's_sign": {"agree": 2, "disagree": 0}, "on_each_pair's_order": {"agree": 1, "disagree": 0}, "mean_difference": -1.4, "mean_absolute_difference_as_percent_of_the_mean_size": 18.5, "mean_absolute_difference_in_changes_between_members_as_percent_of_their_mean_size": 17.5}, "CCSD(T) against ωB97M-V": {"on_each_member's_sign": {"agree": 2, "disagree": 0}, "on_each_pair's_order": {"agree": 1, "disagree": 0}, "mean_difference": 0.35, "mean_absolute_difference_as_percent_of_the_mean_size": 4.6, "mean_absolute_difference_in_changes_between_members_as_percent_of_their_mean_size": 12.3}}}, {"quantity": "log₁₀ K of exchange, with no outer waters", "methods_and_checks": ["Single points in def2-TZVPD and SMD water, with any CCSD(T) in a local approximation (DLPNO) and near its basis limit, on B3LYP-D4's structures and vibrations of the lowest forms that a learned potential proposed, at 25 °C. Each species' form was chosen by ωB97M-V, allowing for outer waters, and so needn't be its lowest without them, or in another method. We found too few measured constants of this sort to check it. As a rough guide, this is the check of our binding constants. Against 553 binding constants that were measured, or follow from measured constants, ωB97M-V's values with no outer waters were 9.3 powers of ten off on average (185% of their mean size), with a mean error of +9.3."], "members": [{"member": "Si", "note": "[SiO(OH)₃]⁻ + C₂H₄O₃ ⇌ [Si(C₂H₂O₃)(OH)₃]⁻ + H₂O.", "ωB97M-V": 9.8, "PBE0-D3(BJ)": 9.6, "r²SCAN-D4": 9.7, "LC-ωPBE-D3(BJ)": 10.3, "CCSD(T)": 9.8}, {"member": "Ge", "note": "[Ge(OH)₅]⁻ + C₂H₄O₃ ⇌ [Ge(C₂H₂O₃)(OH)₃]⁻ + 2 H₂O.", "ωB97M-V": 11.5, "PBE0-D3(BJ)": 11.8, "r²SCAN-D4": 11.1, "LC-ωPBE-D3(BJ)": 12.3, "CCSD(T)": 12.2}], "agreement": {"margin": 0.5, "all methods": {"on_each_member's_sign": {"agree": 2, "disagree": 0}, "on_each_pair's_order": {"agree": 1, "disagree": 0}}, "PBE0-D3(BJ) against ωB97M-V": {"on_each_member's_sign": {"agree": 2, "disagree": 0}, "on_each_pair's_order": {"agree": 1, "disagree": 0}, "mean_difference": 0.05, "mean_absolute_difference_as_percent_of_the_mean_size": 2.3, "mean_absolute_difference_in_changes_between_members_as_percent_of_their_mean_size": 29.4}, "r²SCAN-D4 against ωB97M-V": {"on_each_member's_sign": {"agree": 2, "disagree": 0}, "on_each_pair's_order": {"agree": 1, "disagree": 0}, "mean_difference": -0.25, "mean_absolute_difference_as_percent_of_the_mean_size": 2.3, "mean_absolute_difference_in_changes_between_members_as_percent_of_their_mean_size": 17.6}, "LC-ωPBE-D3(BJ) against ωB97M-V": {"on_each_member's_sign": {"agree": 2, "disagree": 0}, "on_each_pair's_order": {"agree": 1, "disagree": 0}, "mean_difference": 0.65, "mean_absolute_difference_as_percent_of_the_mean_size": 6.1, "mean_absolute_difference_in_changes_between_members_as_percent_of_their_mean_size": 17.6}, "CCSD(T) against ωB97M-V": {"on_each_member's_sign": {"agree": 2, "disagree": 0}, "on_each_pair's_order": {"agree": 1, "disagree": 0}, "mean_difference": 0.35, "mean_absolute_difference_as_percent_of_the_mean_size": 3.3, "mean_absolute_difference_in_changes_between_members_as_percent_of_their_mean_size": 41.2}}}, {"quantity": "the product's shortest bond from the centre to that ligand, in Å", "methods_and_checks": ["B3LYP-D4 in C-PCM water, with no outer waters. Each species' form was chosen by ωB97M-V, allowing for outer waters, and so needn't be its lowest without them, or in another method."], "members": [{"member": "Si", "note": "In [Si(C₂H₂O₃)(OH)₃]⁻.", "B3LYP-D4": 1.686}, {"member": "Ge", "note": "In [Ge(C₂H₂O₃)(OH)₃]⁻.", "B3LYP-D4": 1.825}]}]}